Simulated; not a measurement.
{"formula": "ZnMnZrS4", "space_group": "Imma", "property": "band gap", "method": {"name": "HSE06, without phonons or spin–orbit coupling", "program": "dft", "known_error": "In our tests on eight chalcogenides of divalent manganese, HSE06 missed the measured gap by 0.3 eV on average, and was about 1 eV too narrow in the one oxide."}, "notes": ["Whether the gap is direct is judged in the zone of the magnetic cell, which is twice as large as the crystal's primitive cell and folds its bands.", "HSE06 can hold up moments and open a false gap in a compound that is really a metal, as many with one d electron or a mixed valence are.", "The remaining notes are on the crystal's structure and ground state.", "r²SCAN can give a metal moments that are too large, or that the real one lacks, and can choose the wrong order."], "caution": "The crystal's structure or ground state is in some doubt; see the notes after the results.", "values": {"band_gap_eV": 0.4, "gap_type": "direct", "least_direct_gap_eV": 0.4}, "structure": {"cell": {"a": 7.314, "b": 7.418, "c": 10.545}, "sites": [["Zn", "4e", 0, 0.25, 0.6413], ["Mn", "4c", 0.25, 0.25, 0.25], ["Zr", "4a", 0, 0, 0], ["S", "8h", 0, 0.0142, 0.2421], ["S", "8i", 0.2444, 0.25, 0.0001]], "relaxed_in": "r²SCAN", "starting_structure": "a calculated one from the Alexandria database"}, "ground_state": {"method": "r²SCAN", "program": "dft", "energy_above_hull_meV_per_atom": 52, "band_gap_eV": 0.0, "magnetic_order": "antiferromagnetic"}, "notes_on_the_results": {"notes": ["The remaining notes are on the crystal's structure and ground state.", "The ground state's bands, in r²SCAN, touch or overlap only slightly, and that functional can close a real gap."]}, "run_times": {"this_property": ["HSE06 single point with band energies (28 atoms, 36 k-points, bands at 10 k-points, spin-polarised): 2.4 min on 32 vCPUs (AMD EPYC).", "PBEsol+U single point, 2 runs (28 atoms, 4 k-points, spin-polarised): 15 s each on 4 vCPUs (AMD EPYC).", "PBEsol+U search for the lowest filling of the orbitals (28 atoms, 4 k-points, spin-polarised, light settings): 11 s on 4 vCPUs (AMD EPYC).", "HSE06 single point with band energies, 2 runs (28 atoms, 36 k-points, spin-polarised): 92 s (bands at 5 k-points) and 99 s (bands at 10 k-points) on 32 vCPUs (AMD EPYC).", "Together these used 3.0 vCPU-hours."]}}